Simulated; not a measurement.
{"formula": "Pd6AgGa", "space_group": "P4/mmm", "property": "electric field gradients and quadrupole couplings", "method": {"name": "r²SCAN", "program": "our DFT code", "known_error": "In our tests on 74 crystals, 83 quadrupole couplings of various elements lay typically 10% from the measured ones, and within 25% four times in five, though small ones can be far off."}, "notes": ["The gradients are for atoms at rest. Vzz is the tensor's principal value of largest size. A coupling is the size of eQVzz/h, for the isotope's tabulated quadrupole moment Q (Stone, IAEA, INDC(NDS)-0833, 2021). A site's number counts its element's sites in the structure's order."], "caution": "Some of these results are doubtful; see the notes after them.", "values": {"sites": {"Pd1": {"Vzz_1e21_V_per_m2": 2.15, "asymmetry": 0.0, "isotope": "105Pd", "quadrupole_coupling_size_MHz": 34.4, "highest_NQR_line_MHz": 10.3}, "Pd2": {"Vzz_1e21_V_per_m2": -1.07, "asymmetry": 0.0, "isotope": "105Pd", "quadrupole_coupling_size_MHz": 17.0, "highest_NQR_line_MHz": 5.1}, "Pd3": {"Vzz_1e21_V_per_m2": 2.78, "asymmetry": 0.67, "isotope": "105Pd", "quadrupole_coupling_size_MHz": 44.4, "highest_NQR_line_MHz": 12.4}, "Ag": {"Vzz_1e21_V_per_m2": 0.81, "asymmetry": 0.0}, "Ga": {"Vzz_1e21_V_per_m2": -1.36, "asymmetry": 0.0, "Vzz_axis": "along c", "isotope": "69Ga", "quadrupole_coupling_size_MHz": 5.61, "highest_NQR_line_MHz": 2.8}}}, "structure": {"cell": {"a": 4.006, "c": 7.506}, "sites": [["Pd", "1a", 0, 0, 0], ["Pd", "1b", 0, 0, 0.5], ["Pd", "4i", 0, 0.5, 0.261], ["Ag", "1c", 0.5, 0.5, 0], ["Ga", "1d", 0.5, 0.5, 0.5]], "relaxed_in": "r²SCAN", "starting_structure": "a calculated one from the Alexandria database"}, "ground_state": {"method": "r²SCAN", "program": "our DFT code", "energy_above_hull_meV_per_atom": 41, "magnetic_order": "none"}, "notes_on_the_results": {"notes": ["By Löwdin's projections, Ga's p orbital along the axis of Vzz holds 0.75 electrons, and the two across it 0.70 each on average. These counts move charge from anions to cations, so they compare only between sites with like neighbours, and to about 0.03 electron. In our tests an imbalance of under 0.2 electron followed the gradient poorly.", "The gradient at Pd1, Pd2 and Pd3 is what is left of large parts that cancel. In our repeats of gradients over 0.3 × 10²¹ V/m² that passed our other checks, our DFT code's and VASP's sizes differed by over a quarter at 3 of 36 sites of Pd and 12 of 55 of Pt.", "At Pd1, Pd2, Pd3 and Ag, a coarser mesh of k-points may change the gradient by up to a quarter, or by 0.04 × 10²¹ V/m² where it is small."]}, "run_times": {"this_property": ["Our DFT code, r²SCAN single point with electric field gradients (8 atoms, 3,200 k-points): 27 s on 16 vCPUs (Intel Xeon).", "Our DFT code, r²SCAN single point with electric field gradients (8 atoms, 1,452 k-points): 45 s on 4 vCPUs (Intel Xeon).", "Our DFT code, r²SCAN single point (8 atoms, 720 k-points): 37 s on 4 vCPUs (Intel Xeon).", "Together these used 13 vCPU-minutes."]}}